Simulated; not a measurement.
{"series": "On GaF₃(01-12) at its fivefold site, one Ga atom takes one OCH₃ after another", "what_changes": "their number", "about": "These values are gathered from the members' own records, and the series may have further members that aren't given here. A pair of members is compared in the methods that have both. The methods disagree on it if two put it in opposite orders, each by more than any stated margin, and it's otherwise too close to tell if one is within that margin. Signs are counted likewise. A percentage is null where the mean size is within the margin. Agreement between methods doesn't show that they're right.", "quantities": [{"quantity": "the energy to take up the last ligand from its acid, in eV", "methods_and_checks": ["A model of a step in thermal atomic layer etching. Materials and reagents are varied systematically, so this pair needn't be a known or workable etch. Each value is the energy of its equation's right side less the left, so a large positive one is a very unfavourable step. What isn't in square brackets is a gas. Each gas is the one written molecule, though some would condense or form dimers, as those of Al and Ga do strongly. Plane-wave PAW DFT, with no zero-point terms. Learned potentials proposed the structures, r²SCAN+rVV10 converged them, and any other method is a single point on those. RPBE has no dispersion term, so can put a state that dispersion binds, as it does a large adsorbed molecule, far too high. This sort missed our check against the temperatures at which chlorosilanes and TiCl₄ begin to etch fluoride powders, which tests only an order. Over 17 cases, the energy of an atom's whole removal from one flat face in r²SCAN+rVV10 put 28 of 38 like pairs (74%) in the measured order, where the mark was 75% and chance gives 50%. Those cases rest on seven slabs, and no other ligand or sort of surface was tested. With two or more ligands on the atom, one search alone can miss a far lower form. "], "members": [{"member": "1", "note": "[surface] + CH₃OH → [Ga with 1 OCH₃] + HF.", "r²SCAN+rVV10": -0.22, "HSE06-D3(BJ)": -0.24, "rev-vdW-DF2": -0.28, "RPBE": 0.07, "ωB97M-V": -0.28}, {"member": "2", "note": "[Ga with 1 OCH₃] + CH₃OH → [Ga with 2 OCH₃] + HF. By a learned potential, the surface with 2 OCH₃ on its Ga atom and 2 F fewer is metastable by about 0.3 eV.", "r²SCAN+rVV10": 0.24, "HSE06-D3(BJ)": 0.26, "rev-vdW-DF2": 0.24, "RPBE": 0.73, "ωB97M-V": 0.19}, {"member": "3", "note": "[Ga with 2 OCH₃] + CH₃OH → [Ga with 3 OCH₃] + HF. By a learned potential, the surface with 3 OCH₃ on its Ga atom and 3 F fewer is metastable by about 0.4 eV.", "r²SCAN+rVV10": 0.56, "HSE06-D3(BJ)": 0.65, "rev-vdW-DF2": 0.53, "RPBE": 1.07, "ωB97M-V": 0.5}], "agreement": {"margin": 0.03, "all methods but RPBE": {"on_each_member's_sign": {"agree": 3, "disagree": 0}, "on_each_pair's_order": {"agree": 3, "disagree": 0}}, "all methods": {"on_each_member's_sign": {"agree": 2, "disagree": 1}, "on_each_pair's_order": {"agree": 3, "disagree": 0}}, "HSE06-D3(BJ) against r²SCAN+rVV10": {"on_each_member's_sign": {"agree": 3, "disagree": 0}, "on_each_pair's_order": {"agree": 3, "disagree": 0}, "mean_difference": 0.03, "mean_absolute_difference_as_percent_of_the_mean_size": 12.7, "mean_absolute_difference_in_changes_between_members_as_percent_of_their_mean_size": 14.1}, "rev-vdW-DF2 against r²SCAN+rVV10": {"on_each_member's_sign": {"agree": 3, "disagree": 0}, "on_each_pair's_order": {"agree": 3, "disagree": 0}, "mean_difference": -0.03, "mean_absolute_difference_as_percent_of_the_mean_size": 8.8, "mean_absolute_difference_in_changes_between_members_as_percent_of_their_mean_size": 7.7}, "ωB97M-V against r²SCAN+rVV10": {"on_each_member's_sign": {"agree": 3, "disagree": 0}, "on_each_pair's_order": {"agree": 3, "disagree": 0}, "mean_difference": -0.0567, "mean_absolute_difference_as_percent_of_the_mean_size": 16.7, "mean_absolute_difference_in_changes_between_members_as_percent_of_their_mean_size": 1.3}, "RPBE against r²SCAN+rVV10": {"on_each_member's_sign": {"agree": 2, "disagree": 1}, "on_each_pair's_order": {"agree": 3, "disagree": 0}, "mean_difference": 0.43, "mean_absolute_difference_as_percent_of_the_mean_size": 126.5, "mean_absolute_difference_in_changes_between_members_as_percent_of_their_mean_size": 28.2}}}, {"quantity": "the energy for the atom to leave with its ligands, in eV", "methods_and_checks": ["A model of a step in thermal atomic layer etching. Materials and reagents are varied systematically, so this pair needn't be a known or workable etch. Each value is the energy of its equation's right side less the left, so a large positive one is a very unfavourable step. What isn't in square brackets is a gas. Each gas is the one written molecule, though some would condense or form dimers, as those of Al and Ga do strongly. Plane-wave PAW DFT, with no zero-point terms. Learned potentials proposed the structures, r²SCAN+rVV10 converged them, and any other method is a single point on those. RPBE has no dispersion term, so can put a state that dispersion binds, as it does a large adsorbed molecule, far too high. This sort missed our check against the temperatures at which chlorosilanes and TiCl₄ begin to etch fluoride powders, which tests only an order. Over 17 cases, the energy of an atom's whole removal from one flat face in r²SCAN+rVV10 put 28 of 38 like pairs (74%) in the measured order, where the mark was 75% and chance gives 50%. Those cases rest on seven slabs, and no other ligand or sort of surface was tested. With two or more ligands on the atom, one search alone can miss a far lower form. "], "members": [{"member": "1", "note": "[Ga with 1 OCH₃] → [vacancy] + GaF₂(OCH₃). In r²SCAN+rVV10 the vacancy can heal by 1.1 eV.", "r²SCAN+rVV10": 5.19, "HSE06-D3(BJ)": 4.67, "rev-vdW-DF2": 4.18, "RPBE": 2.46, "ωB97M-V": 5.03}, {"member": "2", "note": "[Ga with 2 OCH₃] → [vacancy] + GaF(OCH₃)₂. By a learned potential, the surface with 2 OCH₃ on its Ga atom and 2 F fewer is metastable by about 0.3 eV. In r²SCAN+rVV10 the vacancy can heal by 1.1 eV.", "r²SCAN+rVV10": 5.21, "HSE06-D3(BJ)": 4.66, "rev-vdW-DF2": 4.18, "RPBE": 2.05, "ωB97M-V": 5.11}, {"member": "3", "note": "[Ga with 3 OCH₃] → [vacancy] + Ga(OCH₃)₃. By a learned potential, the surface with 3 OCH₃ on its Ga atom and 3 F fewer is metastable by about 0.4 eV. In r²SCAN+rVV10 the vacancy can heal by 1.1 eV.", "r²SCAN+rVV10": 4.99, "HSE06-D3(BJ)": 4.34, "rev-vdW-DF2": 3.97, "RPBE": 1.39, "ωB97M-V": 4.93}], "agreement": {"margin": 0.03, "all methods but RPBE": {"on_each_member's_sign": {"agree": 3, "disagree": 0}, "on_each_pair's_order": {"agree": 2, "disagree": 0, "too_close_to_tell": 1}}, "all methods": {"on_each_member's_sign": {"agree": 3, "disagree": 0}, "on_each_pair's_order": {"agree": 2, "disagree": 1}}, "HSE06-D3(BJ) against r²SCAN+rVV10": {"on_each_member's_sign": {"agree": 3, "disagree": 0}, "on_each_pair's_order": {"agree": 2, "disagree": 0, "too_close_to_tell": 1}, "mean_difference": -0.573, "mean_absolute_difference_as_percent_of_the_mean_size": 11.2, "mean_absolute_difference_in_changes_between_members_as_percent_of_their_mean_size": 59.1}, "rev-vdW-DF2 against r²SCAN+rVV10": {"on_each_member's_sign": {"agree": 3, "disagree": 0}, "on_each_pair's_order": {"agree": 2, "disagree": 0, "too_close_to_tell": 1}, "mean_difference": -1.02, "mean_absolute_difference_as_percent_of_the_mean_size": 19.9, "mean_absolute_difference_in_changes_between_members_as_percent_of_their_mean_size": 9.1}, "ωB97M-V against r²SCAN+rVV10": {"on_each_member's_sign": {"agree": 3, "disagree": 0}, "on_each_pair's_order": {"agree": 2, "disagree": 0, "too_close_to_tell": 1}, "mean_difference": -0.107, "mean_absolute_difference_as_percent_of_the_mean_size": 2.1, "mean_absolute_difference_in_changes_between_members_as_percent_of_their_mean_size": 45.5}, "RPBE against r²SCAN+rVV10": {"on_each_member's_sign": {"agree": 3, "disagree": 0}, "on_each_pair's_order": {"agree": 2, "disagree": 0, "too_close_to_tell": 1}, "mean_difference": -3.16, "mean_absolute_difference_as_percent_of_the_mean_size": 61.7, "mean_absolute_difference_in_changes_between_members_as_percent_of_their_mean_size": 395.5}}}, {"quantity": "the energy of the whole removal from this site, in eV", "methods_and_checks": ["A model of a step in thermal atomic layer etching. Materials and reagents are varied systematically, so this pair needn't be a known or workable etch. Each value is the energy of its equation's right side less the left, so a large positive one is a very unfavourable step. What isn't in square brackets is a gas. Each gas is the one written molecule, though some would condense or form dimers, as those of Al and Ga do strongly. Plane-wave PAW DFT, with no zero-point terms. Learned potentials proposed the structures, r²SCAN+rVV10 converged them, and any other method is a single point on those. RPBE has no dispersion term, so can put a state that dispersion binds, as it does a large adsorbed molecule, far too high. This sort missed our check against the temperatures at which chlorosilanes and TiCl₄ begin to etch fluoride powders, which tests only an order. Over 17 cases, the energy of an atom's whole removal from one flat face in r²SCAN+rVV10 put 28 of 38 like pairs (74%) in the measured order, where the mark was 75% and chance gives 50%. Those cases rest on seven slabs, and no other ligand or sort of surface was tested. With two or more ligands on the atom, one search alone can miss a far lower form. "], "members": [{"member": "1", "note": "[surface] + CH₃OH → [vacancy] + GaF₂(OCH₃) + HF. In r²SCAN+rVV10 the vacancy can heal by 1.1 eV.", "r²SCAN+rVV10": 4.96, "HSE06-D3(BJ)": 4.43, "rev-vdW-DF2": 3.91, "RPBE": 2.53, "ωB97M-V": 4.75}, {"member": "2", "note": "[surface] + 2 CH₃OH → [vacancy] + GaF(OCH₃)₂ + 2 HF. In r²SCAN+rVV10 the vacancy can heal by 1.1 eV.", "r²SCAN+rVV10": 5.23, "HSE06-D3(BJ)": 4.69, "rev-vdW-DF2": 4.15, "RPBE": 2.85, "ωB97M-V": 5.02}, {"member": "3", "note": "[surface] + 3 CH₃OH → [vacancy] + Ga(OCH₃)₃ + 3 HF. In r²SCAN+rVV10 the vacancy can heal by 1.1 eV.", "r²SCAN+rVV10": 5.57, "HSE06-D3(BJ)": 5.01, "rev-vdW-DF2": 4.46, "RPBE": 3.26, "ωB97M-V": 5.34}], "agreement": {"margin": 0.03, "all methods but RPBE": {"on_each_member's_sign": {"agree": 3, "disagree": 0}, "on_each_pair's_order": {"agree": 3, "disagree": 0}}, "all methods": {"on_each_member's_sign": {"agree": 3, "disagree": 0}, "on_each_pair's_order": {"agree": 3, "disagree": 0}}, "HSE06-D3(BJ) against r²SCAN+rVV10": {"on_each_member's_sign": {"agree": 3, "disagree": 0}, "on_each_pair's_order": {"agree": 3, "disagree": 0}, "mean_difference": -0.543, "mean_absolute_difference_as_percent_of_the_mean_size": 10.3, "mean_absolute_difference_in_changes_between_members_as_percent_of_their_mean_size": 4.9}, "rev-vdW-DF2 against r²SCAN+rVV10": {"on_each_member's_sign": {"agree": 3, "disagree": 0}, "on_each_pair's_order": {"agree": 3, "disagree": 0}, "mean_difference": -1.08, "mean_absolute_difference_as_percent_of_the_mean_size": 20.6, "mean_absolute_difference_in_changes_between_members_as_percent_of_their_mean_size": 9.8}, "ωB97M-V against r²SCAN+rVV10": {"on_each_member's_sign": {"agree": 3, "disagree": 0}, "on_each_pair's_order": {"agree": 3, "disagree": 0}, "mean_difference": -0.217, "mean_absolute_difference_as_percent_of_the_mean_size": 4.1, "mean_absolute_difference_in_changes_between_members_as_percent_of_their_mean_size": 3.3}, "RPBE against r²SCAN+rVV10": {"on_each_member's_sign": {"agree": 3, "disagree": 0}, "on_each_pair's_order": {"agree": 3, "disagree": 0}, "mean_difference": -2.37, "mean_absolute_difference_as_percent_of_the_mean_size": 45.2, "mean_absolute_difference_in_changes_between_members_as_percent_of_their_mean_size": 19.7}}}, {"quantity": "the energy of the whole removal from the bulk crystal, in eV", "methods_and_checks": ["A model of a step in thermal atomic layer etching. Materials and reagents are varied systematically, so this pair needn't be a known or workable etch. Each value is the energy of its equation's right side less the left, so a large positive one is a very unfavourable step. What isn't in square brackets is a gas. Each gas is the one written molecule, though some would condense or form dimers, as those of Al and Ga do strongly. Plane-wave PAW DFT, with no zero-point terms. Learned potentials proposed the structures, r²SCAN+rVV10 converged them, and any other method is a single point on those. RPBE has no dispersion term, so can put a state that dispersion binds, as it does a large adsorbed molecule, far too high. This sort missed our check against the temperatures at which chlorosilanes and TiCl₄ begin to etch fluoride powders, which tests only an order. Over 17 cases, the energy of an atom's whole removal from one flat face in r²SCAN+rVV10 put 28 of 38 like pairs (74%) in the measured order, where the mark was 75% and chance gives 50%. Those cases rest on seven slabs, and no other ligand or sort of surface was tested. With two or more ligands on the atom, one search alone can miss a far lower form. "], "members": [{"member": "1", "note": "[Ga's share of the crystal] + CH₃OH → GaF₂(OCH₃) + HF.", "r²SCAN+rVV10": 3.13, "HSE06-D3(BJ)": 2.73, "rev-vdW-DF2": 2.39, "RPBE": 1.39, "ωB97M-V": 2.96}, {"member": "2", "note": "[Ga's share of the crystal] + 2 CH₃OH → GaF(OCH₃)₂ + 2 HF.", "r²SCAN+rVV10": 3.4, "HSE06-D3(BJ)": 2.99, "rev-vdW-DF2": 2.63, "RPBE": 1.71, "ωB97M-V": 3.22}, {"member": "3", "note": "[Ga's share of the crystal] + 3 CH₃OH → Ga(OCH₃)₃ + 3 HF.", "r²SCAN+rVV10": 3.74, "HSE06-D3(BJ)": 3.31, "rev-vdW-DF2": 2.95, "RPBE": 2.12, "ωB97M-V": 3.55}], "agreement": {"margin": 0.03, "all methods but RPBE": {"on_each_member's_sign": {"agree": 3, "disagree": 0}, "on_each_pair's_order": {"agree": 3, "disagree": 0}}, "all methods": {"on_each_member's_sign": {"agree": 3, "disagree": 0}, "on_each_pair's_order": {"agree": 3, "disagree": 0}}, "HSE06-D3(BJ) against r²SCAN+rVV10": {"on_each_member's_sign": {"agree": 3, "disagree": 0}, "on_each_pair's_order": {"agree": 3, "disagree": 0}, "mean_difference": -0.413, "mean_absolute_difference_as_percent_of_the_mean_size": 12.1, "mean_absolute_difference_in_changes_between_members_as_percent_of_their_mean_size": 4.9}, "rev-vdW-DF2 against r²SCAN+rVV10": {"on_each_member's_sign": {"agree": 3, "disagree": 0}, "on_each_pair's_order": {"agree": 3, "disagree": 0}, "mean_difference": -0.767, "mean_absolute_difference_as_percent_of_the_mean_size": 22.4, "mean_absolute_difference_in_changes_between_members_as_percent_of_their_mean_size": 8.2}, "ωB97M-V against r²SCAN+rVV10": {"on_each_member's_sign": {"agree": 3, "disagree": 0}, "on_each_pair's_order": {"agree": 3, "disagree": 0}, "mean_difference": -0.18, "mean_absolute_difference_as_percent_of_the_mean_size": 5.3, "mean_absolute_difference_in_changes_between_members_as_percent_of_their_mean_size": 3.3}, "RPBE against r²SCAN+rVV10": {"on_each_member's_sign": {"agree": 3, "disagree": 0}, "on_each_pair's_order": {"agree": 3, "disagree": 0}, "mean_difference": -1.68, "mean_absolute_difference_as_percent_of_the_mean_size": 49.2, "mean_absolute_difference_in_changes_between_members_as_percent_of_their_mean_size": 19.7}}}, {"quantity": "the energy to take up the last ligand from another reagent, in eV", "methods_and_checks": ["A model of a step in thermal atomic layer etching. Materials and reagents are varied systematically, so this pair needn't be a known or workable etch. Each value is the energy of its equation's right side less the left, so a large positive one is a very unfavourable step. What isn't in square brackets is a gas. Each gas is the one written molecule, though some would condense or form dimers, as those of Al and Ga do strongly. Plane-wave PAW DFT, with no zero-point terms. Learned potentials proposed the structures, r²SCAN+rVV10 converged them, and any other method is a single point on those. RPBE has no dispersion term, so can put a state that dispersion binds, as it does a large adsorbed molecule, far too high. This sort missed our check against the temperatures at which chlorosilanes and TiCl₄ begin to etch fluoride powders, which tests only an order. Over 17 cases, the energy of an atom's whole removal from one flat face in r²SCAN+rVV10 put 28 of 38 like pairs (74%) in the measured order, where the mark was 75% and chance gives 50%. Those cases rest on seven slabs, and no other ligand or sort of surface was tested. With two or more ligands on the atom, one search alone can miss a far lower form. "], "members": [{"member": "1", "note": "[surface] + Si(CH₃)₃(OCH₃) → [Ga with 1 OCH₃] + SiF(CH₃)₃.", "r²SCAN+rVV10": -0.77, "HSE06-D3(BJ)": -0.74, "rev-vdW-DF2": -0.78, "RPBE": -0.55, "ωB97M-V": -0.8}, {"member": "2", "note": "[Ga with 1 OCH₃] + Si(CH₃)₃(OCH₃) → [Ga with 2 OCH₃] + SiF(CH₃)₃. By a learned potential, the surface with 2 OCH₃ on its Ga atom and 2 F fewer is metastable by about 0.3 eV.", "r²SCAN+rVV10": -0.31, "HSE06-D3(BJ)": -0.25, "rev-vdW-DF2": -0.26, "RPBE": 0.12, "ωB97M-V": -0.33}, {"member": "3", "note": "[Ga with 2 OCH₃] + Si(CH₃)₃(OCH₃) → [Ga with 3 OCH₃] + SiF(CH₃)₃. By a learned potential, the surface with 3 OCH₃ on its Ga atom and 3 F fewer is metastable by about 0.4 eV.", "r²SCAN+rVV10": 0.01, "HSE06-D3(BJ)": 0.14, "rev-vdW-DF2": 0.03, "RPBE": 0.46, "ωB97M-V": -0.01}], "agreement": {"margin": 0.03, "all methods but RPBE": {"on_each_member's_sign": {"agree": 2, "disagree": 0, "too_close_to_tell": 1}, "on_each_pair's_order": {"agree": 3, "disagree": 0}}, "all methods": {"on_each_member's_sign": {"agree": 1, "disagree": 1, "too_close_to_tell": 1}, "on_each_pair's_order": {"agree": 3, "disagree": 0}}, "HSE06-D3(BJ) against r²SCAN+rVV10": {"on_each_member's_sign": {"agree": 2, "disagree": 0, "too_close_to_tell": 1}, "on_each_pair's_order": {"agree": 3, "disagree": 0}, "mean_difference": 0.0733, "mean_absolute_difference_as_percent_of_the_mean_size": 20.2, "mean_absolute_difference_in_changes_between_members_as_percent_of_their_mean_size": 12.8}, "rev-vdW-DF2 against r²SCAN+rVV10": {"on_each_member's_sign": {"agree": 2, "disagree": 0, "too_close_to_tell": 1}, "on_each_pair's_order": {"agree": 3, "disagree": 0}, "mean_difference": 0.02, "mean_absolute_difference_as_percent_of_the_mean_size": 7.3, "mean_absolute_difference_in_changes_between_members_as_percent_of_their_mean_size": 7.7}, "ωB97M-V against r²SCAN+rVV10": {"on_each_member's_sign": {"agree": 2, "disagree": 0, "too_close_to_tell": 1}, "on_each_pair's_order": {"agree": 3, "disagree": 0}, "mean_difference": -0.0233, "mean_absolute_difference_as_percent_of_the_mean_size": 6.4, "mean_absolute_difference_in_changes_between_members_as_percent_of_their_mean_size": 1.3}, "RPBE against r²SCAN+rVV10": {"on_each_member's_sign": {"agree": 1, "disagree": 1, "too_close_to_tell": 1}, "on_each_pair's_order": {"agree": 3, "disagree": 0}, "mean_difference": 0.367, "mean_absolute_difference_as_percent_of_the_mean_size": 100.9, "mean_absolute_difference_in_changes_between_members_as_percent_of_their_mean_size": 29.5}}}, {"quantity": "the energy of the whole removal from this site by that reagent, in eV", "methods_and_checks": ["A model of a step in thermal atomic layer etching. Materials and reagents are varied systematically, so this pair needn't be a known or workable etch. Each value is the energy of its equation's right side less the left, so a large positive one is a very unfavourable step. What isn't in square brackets is a gas. Each gas is the one written molecule, though some would condense or form dimers, as those of Al and Ga do strongly. Plane-wave PAW DFT, with no zero-point terms. Learned potentials proposed the structures, r²SCAN+rVV10 converged them, and any other method is a single point on those. RPBE has no dispersion term, so can put a state that dispersion binds, as it does a large adsorbed molecule, far too high. This sort missed our check against the temperatures at which chlorosilanes and TiCl₄ begin to etch fluoride powders, which tests only an order. Over 17 cases, the energy of an atom's whole removal from one flat face in r²SCAN+rVV10 put 28 of 38 like pairs (74%) in the measured order, where the mark was 75% and chance gives 50%. Those cases rest on seven slabs, and no other ligand or sort of surface was tested. With two or more ligands on the atom, one search alone can miss a far lower form. "], "members": [{"member": "1", "note": "[surface] + Si(CH₃)₃(OCH₃) → [vacancy] + GaF₂(OCH₃) + SiF(CH₃)₃. In r²SCAN+rVV10 the vacancy can heal by 1.1 eV.", "r²SCAN+rVV10": 4.42, "HSE06-D3(BJ)": 3.92, "rev-vdW-DF2": 3.41, "RPBE": 1.92, "ωB97M-V": 4.24}, {"member": "2", "note": "[surface] + 2 Si(CH₃)₃(OCH₃) → [vacancy] + GaF(OCH₃)₂ + 2 SiF(CH₃)₃. In r²SCAN+rVV10 the vacancy can heal by 1.1 eV.", "r²SCAN+rVV10": 4.13, "HSE06-D3(BJ)": 3.67, "rev-vdW-DF2": 3.14, "RPBE": 1.62, "ωB97M-V": 3.98}, {"member": "3", "note": "[surface] + 3 Si(CH₃)₃(OCH₃) → [vacancy] + Ga(OCH₃)₃ + 3 SiF(CH₃)₃. In r²SCAN+rVV10 the vacancy can heal by 1.1 eV.", "r²SCAN+rVV10": 3.93, "HSE06-D3(BJ)": 3.48, "rev-vdW-DF2": 2.96, "RPBE": 1.42, "ωB97M-V": 3.79}], "agreement": {"margin": 0.03, "all methods but RPBE": {"on_each_member's_sign": {"agree": 3, "disagree": 0}, "on_each_pair's_order": {"agree": 3, "disagree": 0}}, "all methods": {"on_each_member's_sign": {"agree": 3, "disagree": 0}, "on_each_pair's_order": {"agree": 3, "disagree": 0}}, "HSE06-D3(BJ) against r²SCAN+rVV10": {"on_each_member's_sign": {"agree": 3, "disagree": 0}, "on_each_pair's_order": {"agree": 3, "disagree": 0}, "mean_difference": -0.47, "mean_absolute_difference_as_percent_of_the_mean_size": 11.3, "mean_absolute_difference_in_changes_between_members_as_percent_of_their_mean_size": 10.2}, "rev-vdW-DF2 against r²SCAN+rVV10": {"on_each_member's_sign": {"agree": 3, "disagree": 0}, "on_each_pair's_order": {"agree": 3, "disagree": 0}, "mean_difference": -0.99, "mean_absolute_difference_as_percent_of_the_mean_size": 23.8, "mean_absolute_difference_in_changes_between_members_as_percent_of_their_mean_size": 8.2}, "ωB97M-V against r²SCAN+rVV10": {"on_each_member's_sign": {"agree": 3, "disagree": 0}, "on_each_pair's_order": {"agree": 3, "disagree": 0}, "mean_difference": -0.157, "mean_absolute_difference_as_percent_of_the_mean_size": 3.8, "mean_absolute_difference_in_changes_between_members_as_percent_of_their_mean_size": 8.2}, "RPBE against r²SCAN+rVV10": {"on_each_member's_sign": {"agree": 3, "disagree": 0}, "on_each_pair's_order": {"agree": 3, "disagree": 0}, "mean_difference": -2.51, "mean_absolute_difference_as_percent_of_the_mean_size": 60.3, "mean_absolute_difference_in_changes_between_members_as_percent_of_their_mean_size": 2.0}}}]}